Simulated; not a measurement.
{"formula": "TlIr2F11", "space_group": "Ibam", "property": "magnetic ground state among collinear orders", "method": {"name": "r²SCAN", "program": "dft", "known_error": "On insulators without a U in our tests, it told rightly whether a magnet has a net moment or is an antiferromagnet in 124 of 135, missed measured ordered moments by 0.4 μB on average, and gave an order to 9 of 22 that really have none. Its competing phases and elements may have used any of our builds. Put on one zero, their energies agreed within 0.13 meV per atom in nine of ten, but about one magnetic run in fifty ended in another state."}, "notes": ["The moments are spins alone, and a site's is that within a sphere whose radius is about 0.4 of its atom's shortest bond. That holds only a third to three quarters of a 4d or 5d ion's spin.", "A label such as F1 counts that element's sites, in the structure's order.", "The values with spin–orbit coupling rest on a further run, with no atom moved and the spins started along c. All the others leave it out.", "The ground state's two gaps alone don't show whether spin–orbit coupling has inverted the bands.", "The magnetic orders were compared without spin–orbit coupling, which is strong on Ir, and can change which is lowest."], "caution": "Some of these results are doubtful; see the notes after them.", "structure": {"cell": {"a": 9.244, "b": 9.692, "c": 11.096}, "sites": [["Tl", "4a", 0, 0, 0.25], ["Ir", "8j", 0.1293, 0.3372, 0], ["F", "4d", 0.5, 0, 0], ["F", "8j", 0.2471, 0.1823, 0], ["F", "16k", 0.0153, 0.2541, 0.1197], ["F", "16k", 0.243, 0.4201, 0.1202]], "relaxed_in": "r²SCAN", "starting_structure": "a calculated one from the Alexandria database"}, "values": {"magnetic_order": "ferromagnetic", "kind_of_order_is_decided_in_this_method": false, "net_moment_μB_per_formula_unit": 4.0, "magnetisation_T": 0.19, "site_moments_μB": {"Ir": 0.87, "F1": 0.11, "F2": 0.09, "F3": 0.12, "F4": 0.13}, "with_spin_orbit": {"sizes_of_spin_moments_μB": {"Ir": 0.74}, "net_spin_moment_μB_per_formula_unit": 3.42}, "without_it_on_the_same_k_points": {"sizes_of_spin_moments_μB": {"Ir": 0.87}, "net_spin_moment_μB_per_formula_unit": 4.0}, "list_of_orders": [{"order": "parallel spins", "energy_meV_per_magnetic_atom": 0}, {"order": "spins opposed in none of the Ir–Ir pairs at 3.96 Å, all at 4.92 Å and none at 6.04 Å", "energy_meV_per_magnetic_atom": 0.1}, {"order": "spins opposed in none of the Ir–Ir pairs at 3.96 Å, none at 4.92 Å and all at 6.04 Å", "energy_meV_per_magnetic_atom": 0.2}, {"order": "spins opposed in none of the Ir–Ir pairs at 3.96 Å, all at 4.92 Å and all at 6.04 Å", "energy_meV_per_magnetic_atom": 0.6}, {"order": "spins opposed in all of the Ir–Ir pairs at 3.96 Å, none at 4.92 Å and all at 6.04 Å", "energy_meV_per_magnetic_atom": 47}]}, "ground_state": {"method": "r²SCAN", "program": "dft", "energy_above_hull_meV_per_atom": 20}, "notes_on_the_results": {"notes": ["By their coarse meshes of k-points, the list's energies can be several meV off.", "The magnetic order is undecided, since the lowest states are too close to rank with confidence. The values are for one of them. The pairs that F bridges at over 140° are Ir–F–Ir at 3.96 Å (180°).", "This is the lowest state found from 11 collinear starts. The list's distances and energies, per Ir, are from rougher runs with fewer k-points, on the structure relaxed from parallel spins. The list leaves out further states, from +20 up.", "Without a U, the gap in r²SCAN of a compound with moments on an open d shell can be several times too narrow."]}}